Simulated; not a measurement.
{"formula": "CaZrGe2O7", "space_group": "C2", "property": "electronic permittivity and Born charges", "method": {"name": "HSE06 perturbation theory, with the ions held, on the structure from r²SCAN", "program": "dft", "known_error": "In our tests of HSE06 on 19 crystals without moments, the electronic permittivity was typically 2% from the measured one, and at worst 35% too low."}, "notes": ["The indices and the reflectance, at normal incidence, hold well below the gap and above the vibrations, and the polarisability is by Clausius and Mossotti's relation. A single permittivity is a mean over directions, and the single index and the reflectance follow from the mean electronic permittivity. The principal indices are listed lowest first, and the birefringence is their spread.", "Tensors have x along a and y in the plane of a and b, and a Born tensor is that of the atom at its site's listed position, with a row for each direction of the field. An element's sites are numbered in the structure's order.", "The structure's stability wasn't tested in HSE06.", "The remaining notes are on the crystal's structure and ground state.", "The gap in r²SCAN is typically 20 to 30% too narrow, by our tests."], "structure": {"cell": {"a": 7.001, "b": 8.818, "c": 4.885, "beta": 101.56}, "sites": [["Ca", "2a", 0, 0, 0], ["Zr", "2a", 0, 0.6059, 0], ["Ge", "4c", 0.22, 0.283, 0.4196], ["O", "2b", 0, 0.2141, 0.5], ["O", "4c", 0.1106, 0.7922, 0.2686], ["O", "4c", 0.1903, 0.452, 0.2293], ["O", "4c", 0.2313, 0.6352, 0.7955]], "relaxed_in": "r²SCAN", "starting_structure": "a calculated one from the Open Quantum Materials Database"}, "values": {"electronic_permittivity": 3.25, "refractive_index": 1.8, "principal_refractive_indices": [1.789, 1.804, 1.819], "birefringence": 0.03, "reflectance_below_the_gap": 0.082, "electronic_polarisability_Å3_per_formula_unit": 15.1, "electronic_permittivity_tensor": [[3.29, 0, 0.04], [0, 3.25, 0], [0.04, 0, 3.23]], "born_charges_e": [{"site": "Ca", "mean": 2.45, "tensor": [[2.59, 0, 0.2], [0, 2.57, 0], [0.17, 0, 2.18]]}, {"site": "Zr", "mean": 5.2, "tensor": [[5.38, 0, 0.12], [0, 5.18, 0], [0.19, 0, 5.04]]}, {"site": "Ge", "mean": 3.62, "tensor": [[3.73, -0.32, -0.05], [-0.32, 3.43, -0.38], [-0.05, -0.16, 3.7]]}, {"site": "O1", "mean": -1.96, "tensor": [[-3.09, 0, 0.46], [0, -1.33, 0], [0.51, 0, -1.45]]}, {"site": "O2", "mean": -2.14, "tensor": [[-1.71, -0.25, -0.68], [-0.2, -2.09, -0.41], [-0.63, -0.47, -2.61]]}, {"site": "O3", "mean": -2.18, "tensor": [[-1.78, 0.61, -0.33], [0.72, -2.75, 1.11], [-0.45, 1.01, -2.0]]}, {"site": "O4", "mean": -2.15, "tensor": [[-2.68, -0.33, 0.67], [-0.29, -1.8, 0.6], [0.69, 0.6, -1.98]]}]}, "ground_state": {"method": "r²SCAN", "program": "dft", "energy_above_hull_meV_per_atom": 5, "magnetic_order": "none"}, "run_times": {"this_property": ["HSE06 single point (11 atoms, 24 k-points): 10 s on 16 vCPUs (AMD EPYC).", "HSE06 DFPT permittivity and Born charges with their ground state (11 atoms, 24 k-points, further k-points of its own for the field's response): 55 s on 16 vCPUs (AMD EPYC).", "Together these used 17 vCPU-minutes."]}}